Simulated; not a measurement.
{"material": "amorphous Al₅₀La₃₀Y₁₃Ti₇ oxide", "nominal_atomic_percent": {"Al": 19.72, "La": 11.83, "O": 60.55, "Ti": 2.76, "Y": 5.13}, "how_its_cells_were_made": "The learned potential PET-MAD-S 1.6 cooled 6 melts of about 98 atoms (starting temperature 3400 to 3900 K) at 74 to 86 K/ps, with its pressure corrected to DFT's, to 45% of their starting temperature, and then to 300 K in a few ps. VASP, in r²SCAN+rVV10 without spin, then relaxed each glass's atoms and volume at 0 K. Springs kept the hot anions from pairing. So fast a quench leaves more disorder than a real glass has, and the composition may really crystallise or unmix.", "cell": "Number 4 of 6. One cell's values scatter about the glass's.", "atoms_in_the_cell": {"Al": 19, "La": 12, "O": 60, "Ti": 3, "Y": 5}, "structure": {"method": "A learned potential's quench, last relaxed in r²SCAN+rVV10 by our DFT code.", "cubic_cell_side_angstrom": 10.994, "positions_angstrom": {"Al": [[6.43, 4.27, 10.61], [8.85, 0.55, 1.81], [4.31, 2.63, 9.01], [9.7, 8.51, 8.2], [5.95, 1.67, 5.44], [3.51, 2.82, 6.32], [6.47, 6.38, 1.73], [0.17, 4.51, 7.79], [6.4, 6.82, 5.8], [1.15, 9.83, 3.63], [2.03, 5.49, 5.31], [2.47, 10.68, 6.3], [0.6, 5.5, 2.64], [1.22, 4.65, 10.59], [3.79, 3.15, 0.68], [8.66, 1.08, 4.55], [5.0, 10.73, 7.64], [9.32, 3.12, 0.03], [10.45, 10.18, 5.95]], "La": [[4.95, 4.15, 3.46], [9.12, 8.47, 2.98], [7.09, 0.55, 9.97], [3.85, 7.77, 4.14], [9.45, 6.25, 10.53], [1.87, 8.08, 8.14], [0.85, 1.7, 1.53], [3.37, 6.95, 0.38], [7.77, 3.39, 7.53], [10.79, 0.9, 8.68], [3.77, 0.56, 3.39], [0.54, 2.61, 5.06]], "O": [[6.85, 5.94, 0.02], [2.89, 3.96, 5.17], [6.46, 6.13, 7.43], [10.12, 0.85, 5.49], [7.93, 3.56, 10.05], [1.19, 0.42, 10.46], [10.0, 6.06, 3.39], [5.49, 8.32, 5.77], [9.45, 4.96, 7.78], [0.88, 10.4, 6.96], [0.58, 4.99, 6.09], [10.31, 10.56, 1.96], [5.25, 3.08, 6.22], [9.83, 7.9, 0.87], [2.79, 1.34, 5.84], [5.02, 10.71, 0.12], [0.23, 3.78, 2.99], [8.39, 7.75, 9.07], [0.9, 5.5, 9.08], [4.74, 6.26, 2.17], [3.14, 2.69, 2.23], [7.98, 7.49, 5.32], [3.54, 1.92, 10.43], [2.57, 9.05, 10.45], [8.55, 1.44, 8.52], [5.48, 3.57, 0.91], [6.99, 7.98, 2.19], [0.83, 5.81, 0.9], [10.89, 9.05, 9.36], [0.04, 3.32, 10.54], [9.2, 4.34, 1.25], [7.61, 1.68, 5.8], [2.82, 6.66, 6.34], [9.23, 1.41, 0.31], [7.49, 10.56, 1.24], [0.29, 2.79, 7.51], [5.48, 3.97, 9.14], [1.26, 0.65, 3.59], [5.41, 8.16, 0.15], [5.26, 1.26, 8.47], [9.16, 9.78, 7.09], [3.2, 3.41, 7.91], [3.38, 10.1, 7.69], [8.99, 4.07, 4.95], [5.57, 1.93, 3.78], [10.81, 9.19, 4.58], [1.58, 8.69, 2.37], [10.72, 7.53, 7.16], [2.6, 9.73, 4.82], [5.37, 0.1, 5.94], [5.2, 5.8, 5.07], [7.26, 5.19, 2.86], [4.03, 6.85, 9.03], [2.65, 0.03, 1.42], [6.31, 9.75, 8.28], [4.79, 9.52, 2.75], [8.91, 1.89, 3.01], [2.92, 4.49, 10.94], [1.93, 6.06, 3.67], [8.12, 10.44, 4.15]], "Ti": [[5.94, 9.42, 1.38], [8.96, 4.43, 3.13], [3.15, 10.86, 10.76]], "Y": [[9.67, 6.15, 5.82], [4.38, 5.39, 7.46], [6.21, 7.65, 9.15], [7.2, 9.66, 5.97], [0.5, 9.33, 0.5]]}}, "density": {"method": "The volume that VASP's r²SCAN+rVV10 gave after the learned potential's quench.", "known_error": "It was 4% from the measured density (root mean square) in 45 oxide glasses and dense films.", "g_per_cm3": 4.66}, "thermal_conductivity": {"method": "Calculated by the harmonic theory of Allen and Feldman, in r²SCAN+rVV10 without spin, by our plane-wave PAW DFT code. That relaxed the cell's atoms again at its volume, to 0.003 eV/Å, and found its force constants by perturbation theory, at 500 eV and Γ. They were interpolated to 4×4×4 wavevectors, with the long-ranged forces of the Born charges. A mode's diffusivity sums its couplings to the others by the heat flux, and we gave that sum's delta function a Gaussian's standard deviation of 1.2 meV, which is four spacings of the lower half of the modes. The modes have Bose–Einstein statistics, and the structure is frozen at every temperature. Anharmonicity, the long free paths of sound waves, any electrons' heat and a film's interfaces are left out.", "known_error": "It usually reads low, and it failed its check on films. For about 55 bulk oxide glasses at room temperature, it gave a median 0.8 of the measured value, and 0.65 to 1.1 for eight in ten. About a quarter of those were measured as diffusivities, which we multiplied by our own heat capacities. For 19 oxide and nitride films the median was 0.8 too, but that range was 0.5 to 1.6, and it predicted the changes between one laboratory's films no better than assuming none. In–Zn and In–Ga–Zn oxides read 0.45 to 0.75, and no oxide of Hf or Zr could be checked. Other temperatures are nearly unchecked, and the cold values can be much lower still, as Si₃N₄'s was at 100 K.", "at_300_k_w_per_m_k": 0.875, "along_x_y_and_z_at_300_k_w_per_m_k": [0.93, 0.789, 0.907], "by_temperature_w_per_m_k": {"100 K": 0.437, "150 K": 0.609, "200 K": 0.729, "250 K": 0.814, "300 K": 0.875, "400 K": 0.952, "500 K": 0.995, "600 K": 1.02}}, "dielectric_response": {"method": "Perturbation theory in r²SCAN+rVV10 by our DFT code, on a shifted 2×2×2 mesh, with the ions' part from the harmonic modes at Γ. One soft mode can dominate that part in a cell.", "known_error": "These weren't themselves checked against measurements. In 356 oxide cells both constants were a median 2% above those of a method in VASP, whose static constant erred by about 25% against measured oxides. That one was 1.6 to 1.8 times too high for five of nine films with much La or Zr, and only 0.4 to 0.6 of the four highest measured constants, those of Nb₂O₅, SrTa₂O₆, LaLuO₃ and a bismuth borate.", "electronic_dielectric_constant": 3.61, "static_dielectric_constant": 18.4, "mean_born_charges_e": {"Al": 2.66, "La": 4.12, "O": -2.19, "Ti": 4.44, "Y": 3.69}}, "run_times": ["r²SCAN+rVV10 relaxation, perturbation theory with a field and Allen–Feldman sums in our DFT code (99 atoms): 598 s on 16 vCPUs (AMD EPYC)."]}